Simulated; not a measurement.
{"fragment": "SiH2Cl2", "formula": "SiH2Cl2", "covered_by": "F*, 12 in the cell, or 12.3 a nm²", "face": "CsCl-type RuSi(110)", "about": "Part of a network of reactions for the thermal atomic layer deposition of RuSi on itself. The slab was cut from the crystal at rev-vdW-DF2's lattice (a = 2.931 Å), and is 6.3 Å thick, with its lowest 50% of atoms held and Ru and Si outermost. In rev-vdW-DF2 it had the lowest surface energy of 8 endings of 5 low-index faces that aren't polar, each in its smallest cell, at chemical potentials midway between those of the film's equilibria with its two neighbouring solids. In rev-vdW-DF2's tests of this slab with Cl, CO and an adatom, a finer k-mesh than the energies' moved an energy of adsorption by up to 0.03 eV (1.5%), a wider cell (where the site was the same) by 0.02 eV (1.1%), and more held layers by 0.04 eV (2.2%), where the percentages are of those energies' mean size. The film is taken to be this form of the crystal, though it may grow in another, or be amorphous.", "method": "Plane-wave PAW DFT in our DFT code. rev-vdW-DF2 made the structures and vibrations, from starts that learned potentials proposed, and r²SCAN+rVV10, optB88-vdW and RPBE are single points on those structures. optB88-vdW is close kin to rev-vdW-DF2, so their agreement shows little. RPBE has no dispersion, so it binds large fragments too weakly, to the slab and to each other. A star marks what is adsorbed. Energies are electronic, with no zero-point energy unless they say so. PET-MAD ran with D3 dispersion. The slab is Ru32Si32, with its lowest 32 atoms held, in a cell of 0.97 nm² by 25 Å, with a dipole correction. Its k-mesh is 2×2 shifted for structures and 3×3 for energies, which are extrapolated from a Gaussian smearing of 0.2 eV. Each energy had a search for lower electronic states. rev-vdW-DF2's also tested for a magnet, and the other methods have spin only where it found one. In a bond or a structure the slab's atoms are marked (s) and the layer's (l), and z is from the slab's highest atom under the layer alone. Atoms count as bonded within 1.22 times the sum of their covalent radii plus 0.1 Å, and hollows of different stacking aren't told apart. Wavenumbers are with the slab held still, so by the reduced mass the stretch of a bond to one of its atoms is too low, by up to about half where that atom is much the lighter. The layer is held still too, so the stretch of a heavy atom's bond to one of its light atoms can be several times too low. The layer's copies are spectators, and whatever the equation names is added to them. Every structure has that same count, which stay whole on the slab but are arranged anew, and its energy is taken against the layer alone, as its own search arranged it, which needn't be the lowest way. What is added can squeeze the spectators into the rest of a small cell, which can cost more than on a wide face at this coverage. Only a metal atom that is added, bare or in a complex, may bond to spectators, and not if one of its ligands is their like. Any other bond to one counts as another species, and so as another step. Whether such a layer would form, or last at a process's temperature, isn't tested here.", "the_layer_alone_in_rev-vdW-DF2": {"copies_by_their_bonds": {"F to 1 Si": 10, "F to 1 Ru and 1 Si": 2}, "it_rebuilds_the_face": "It moves atoms of the slab by up to about 1.7 Å."}, "known_errors": ["Against 9 binding energies of H, O and small molecules on Ru, Rh and Ir, derived from measurements, the mean absolute error was 0.33 eV (29% of the mean size) in rev-vdW-DF2, 0.49 (43%) in r²SCAN+rVV10, 0.33 (29%) in optB88-vdW and 0.29 (25%) in RPBE. In rev-vdW-DF2, all of them were too strong. RPBE's error is mostly that of NH₃ and two alkanes, which it binds too weakly or not at all. In rev-vdW-DF2, 7 differences between them of over 0.2 eV (0.61 on average) were 25% off, and 100% had the right sign. So rev-vdW-DF2 missed our pass mark (0.2 eV and 25%, with differences under 50% off and 85% right in sign). Trends between faces are barely tested. No measured case had a halogen, a precursor or a large ligand, or was on Mo or a compound.", "That check is of clean faces. Among spectators only two values were checked, water's binding among O on Ru and CO's barrier to burning among O on Rh (with 0.44 of a layer, against the measured 0.5), and the mean absolute error was 0.18 eV (20% of the mean size) in rev-vdW-DF2, 0.33 (37%) in r²SCAN+rVV10, 0.18 (21%) in optB88-vdW and 0.27 (30%) in RPBE. These are too few for a pass.", "A lower arrangement may exist. A fragment that is no step's reactant has seldom had such a start.", "Of 161 random states and tops on covered faces, a search twice as long from another seed found one lower by over 0.1 eV for 29 (18%), by 1.12 eV at most, and only a higher one for 25. It found one for 1 of the 2 that had none.", "In 14 random cases with no spin in the narrower cells, VASP's r²SCAN+rVV10 gave the saddles' heights over their two ends within 0.008 eV of this program's on average (1.0% of their mean size), and 0.04 eV at worst."], "search": "The learned potential PET-MAD relaxed 112 starts, and then 64 changes to the lowest. The starts brought the free molecule down onto the layer or into a hole in it, or took its poses from the clean face, so a lower form may lie behind a barrier. Some were set aside, as it broke up (20 starts); one of the slab's atoms left its site (2 starts); it bonded to a spectator (2 starts). Another learned potential relaxed the lowest again. DFT relaxed 6 of the proposed structures.", "reaction": "SiH2Cl2(g) → SiH2Cl2*", "its_energy_eV": {"covered": {"rev-vdW-DF2": -0.56, "r²SCAN+rVV10": -0.97, "optB88-vdW": -0.38, "RPBE": 0.96, "range": "1.93 eV, 269% of their mean size (0.59 eV without RPBE)", "signs": "differ, but only by RPBE's"}, "clean": {"rev-vdW-DF2": -1.69, "r²SCAN+rVV10": -1.89, "optB88-vdW": -1.51, "RPBE": -0.79}}, "rise_from_the_clean_face_eV": {"rev-vdW-DF2": 1.13, "r²SCAN+rVV10": 0.92, "optB88-vdW": 1.13, "RPBE": 1.75, "range": "0.83 eV, 67% of their mean size (0.21 eV without RPBE)", "signs": "agree"}, "in_rev-vdW-DF2": {"bonded": "Si to 2 Ru; H to 1 Ru (×2)", "bonded_on_the_clean_face": "Si to 2 Ru; H to 1 Ru (×2)", "bonds_to_the_slab_Å": {"Si2–Ru(s)": [2.45, 2.67], "H3–Ru(s)": [1.71], "H4–Ru(s)": [1.68]}, "own_bonds_Å": {"Cl1–Si2": 2.05, "Si2–H3": 1.7, "Si2–H4": 1.81, "Si2–Cl5": 2.05}, "bader_charge_e": 0.17, "bader_charges_e": {"Cl1": -0.67, "Si2": 2.17, "H3": -0.4, "H4": -0.27, "Cl5": -0.66}, "work_function_eV": {"the_layer_alone": 6.94, "with_it": 6.65}, "wavenumbers_cm-1": "81 86 110 159 164 240 252 361 514 525 544 800 1156 1604 1750", "to_the_nearest_spectators_Å": ["H3–F(l) 2.45", "H4–F(l) 2.46", "Cl1–F(l) 2.71"], "structure_Å": "Cl1 0.00 0.00 2.15; Si2 -1.12 1.12 0.85; H3 -2.15 -0.13 0.33; H4 -0.09 2.55 0.44; Cl5 -2.33 2.05 2.22; Ru(s) -1.93 -0.12 -1.37; Ru(s) -0.31 2.21 -1.19; F(l) -4.58 0.03 0.64; F(l) -0.37 4.64 1.71; F(l) 1.81 0.11 0.14"}, "doubts": ["Some of these results are doubtful; see the notes after them."], "notes_on_the_results": {"doubts": ["SiH2Cl2*, with the layer, moves an atom of the slab by about 2.27 Å, so it doesn't simply lie on the face as that was cut.", "In rev-vdW-DF2 4 of 6 starts of SiH2Cl2* didn't stay as they were. The lowest of those moved an atom of the surface by 2.3 Å, 0.93 eV below the given state, which may be short-lived.", "On PET-MAD 23 of 112 starts of SiH2Cl2* broke up, so it may split where it reaches the slab, as most of those starts put it in a ready hole in the layer. Its state is only the lowest that stayed whole.", "In rev-vdW-DF2 1 of 2 starts of SiH2Cl2* on the clean face didn't stay as they were. The lowest of those became SiHCl2* + H*, 0.47 eV above the given state, which may be short-lived.", "On PET-MAD 55 of 112 starts of SiH2Cl2* on the clean face broke up, so it may split as it lands. Its state is only the lowest that stayed whole."]}, "run_times": ["a search for a fragment's layers with the learned potential PET-MAD (84 atoms): 1,757 s on 16 vCPUs (AMD EPYC).", "anneals by molecular dynamics, and relaxations with a learned potential, and not DFT (76 atoms): 115 s on one shared H100.", "relaxations with a learned potential, and not DFT, 2 runs (76 to 81 atoms): 2 to 3 s each on one shared H100.", "rev-vdW-DF2 relaxation of a slab in our DFT code, 11 runs (76 to 81 atoms): 64 to 217 s each on 16 vCPUs (AMD EPYC, Intel Xeon).", "rev-vdW-DF2 single point on a slab in our DFT code, with a search for lower electronic states, 7 runs (76 to 81 atoms): 17 to 651 s each on 16 vCPUs (AMD EPYC, Intel Xeon).", "a search for a fragment's poses with the learned potential PET-MAD (69 atoms): 627 s on 16 vCPUs (AMD EPYC).", "a search for a fragment's poses among spectators with the learned potential PET-MAD (81 atoms): 1,155 s on 16 vCPUs (Intel Xeon).", "r²SCAN+rVV10 single point on a slab in our DFT code, with a search for lower electronic states, 4 runs (76 to 81 atoms): 113 to 307 s each on 16 vCPUs (AMD EPYC, Intel Xeon).", "optB88-vdW single point on a slab in our DFT code, with a search for lower electronic states, 4 runs (76 to 81 atoms): 39 to 97 s each on 16 vCPUs (AMD EPYC, Intel Xeon).", "RPBE single point on a slab in our DFT code, with a search for lower electronic states, 4 runs (76 to 81 atoms): 21 to 47 s each on 16 vCPUs (AMD EPYC, Intel Xeon).", "rev-vdW-DF2 force constants of an adsorbate by finite differences in our DFT code (81 atoms): 699 s on 16 vCPUs (Intel Xeon).", "rev-vdW-DF2 relaxation with a molecule's height held in our DFT code, with the learned potential PET-MAD choosing the steps (81 atoms): 921 s on 16 vCPUs (Intel Xeon)."]}